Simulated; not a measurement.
{"formula": "Cu6Si", "space_group": "R-3m", "property": "plasma frequency and Fermi velocity", "method": {"name": "r²SCAN", "program": "The DFT code and BoltzTraP2 26.3.1", "known_error": "In our tests on 28 metals, its plasma frequencies missed the measured ones by 13% in the median and were mostly too high, most of all in the magnets Fe and FeSn, at 1.7 and 2.6 times the measured."}, "notes": ["BoltzTraP2 interpolated the bands from 264 irreducible k-points. The sums over the Fermi surface are at 300 K, without spin–orbit coupling. The plasma frequency is Drude's, unscreened. All electrons are taken to have one mean free path λ, which isn't calculated. Correlations that make electrons heavier are left out."], "structure": {"cell": {"a": 4.034, "c": 17.26}, "sites": [["Cu", "6c", 0, 0, 0.1405], ["Cu", "6c", 0, 0, 0.2868], ["Cu", "6c", 0, 0, 0.4297], ["Si", "3a", 0, 0, 0]], "relaxed_in": "r²SCAN", "starting_structure": "a calculated one from the Alexandria database"}, "values": {"plasma_frequency_eV": 7.75, "rms_fermi_velocity_1e5_m_per_s": 9.98, "resistivity_times_mean_free_path_1e-16_ohm_m2": 8.3, "lowest_plasma_frequency_eV": 7.33, "highest_plasma_frequency_eV": 7.95, "resistivity_times_mean_free_path_along_best_axis_1e-16_ohm_m2": 7.79, "resistivity_times_mean_free_path_along_worst_axis_1e-16_ohm_m2": 9.54}, "ground_state": {"method": "r²SCAN", "program": "dft", "energy_above_hull_meV_per_atom": 45, "magnetic_order": "none"}, "notes_on_the_results": {"notes": ["The plasma frequency is 7.95 eV in the ab plane and 7.33 along c, with a root mean square of 7.75.", "The resistivity times λ is 7.79 × 10⁻¹⁶ Ω m² in the ab plane and 9.54 along c, with a harmonic mean of 8.30."]}, "run_times": {"this_property": ["r²SCAN single point with band energies, 3 runs (7 atoms, 675 k-points): from 16 s (bands at 133 k-points) to 21 s (bands at 320 k-points) on 4 vCPUs (AMD EPYC), summing to 56 s.", "BoltzTraP2, band interpolation and Boltzmann transport, 2 runs (7 atoms, 5 bands): 8 s (133 irreducible k-points) and 9 s (264 irreducible k-points) on 4 vCPUs (Intel Xeon).", "Together these used 4.9 vCPU-minutes."]}}